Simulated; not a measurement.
{"formula": "Mg2SnGeN4", "space_group": "Pmn2_1", "property": "point defect", "of": {"defect": "Al on Ge's site"}, "method": {"name": "HSE06 supercell at one k-point, with the atoms held where r²SCAN left them after a search in PBEsol, and corrected for its size", "program": "VASP 6.6.1, with our DFT code for the band gap and the permittivities, and pydefect 0.10.1 for the correction", "known_error": "Only two deep acceptors' levels were checked, which were 0.06 and 0.13 eV deeper than measured; it binds localised holes less deeply than our study in r²SCAN, by up to 2 eV in the widest gaps."}, "notes": ["Charges from +1 to −1 were calculated, in a supercell of 64 atoms whose images lie 10.3 Å apart. There, at one mean-value k-point, away from Γ, VASP relaxed nine defect structures with PBEsol, and then, with r²SCAN, the best at each charge that the defect held. A relaxation stops, often at its first step in the second functional, once it is predicted to gain under 4 meV more in the first or 8 meV in the second, and that gain is counted. One that runs out of steps may have up to 50 meV left. The size correction (after Kumagai and Oba) uses a static permittivity of 7.9 to 9.9 by axis.", "Only the nearest neighbours are listed, so longer bonds may be left out.", "The remaining notes are on the crystal's structure and ground state.", "The gap in r²SCAN is typically 20 to 30% too narrow, by our tests."], "caution": "Some of these results are doubtful; see the notes after them.", "values": {"host_band_gap_eV": 2.73, "stable_charges": [0, -1], "further_charges_may_be_stable": true, "transition_levels": [{"charges": "0/-1", "above_valence_band_eV": 0.71, "below_conduction_band_eV": 2.03}]}, "structure": {"cell": {"a": 6.532, "b": 5.856, "c": 5.329}, "sites": [["Mg", "4b", 0.249, 0.1658, 0], ["Sn", "2a", 0, 0.3462, 0.4962], ["Ge", "2a", 0, 0.6665, 0.9935], ["N", "2a", 0, 0.364, 0.1066], ["N", "2a", 0, 0.6693, 0.6445], ["N", "4b", 0.2337, 0.824, 0.1063]], "relaxed_in": "r²SCAN", "starting_structure": "a calculated one from the Alexandria database"}, "ground_state": {"method": "r²SCAN", "program": "our DFT code", "energy_above_hull_meV_per_atom": 19, "magnetic_order": "none"}, "notes_on_the_results": {"notes": ["VASP then ran HSE06 on two of the defect's structures and on the perfect cell, with the atoms held. Those are the states that were stable in r²SCAN or might become so, and the hybrid hasn't tested any other charge. The valence-band top is the perfect cell's highest level, moved by r²SCAN's step from its k-point to the true top, and the gap of 2.7 eV is HSE06's by our DFT code. These values leave out spin–orbit coupling, which hardly changes the ground state's gap.", "As the Fermi level rises through the gap, the defect's charge goes from 0 to −1. (0/−1) lies 0.71 eV above the valence-band top and 2.03 eV below the conduction-band bottom. No positive state was found to be stable in the gap (but no starting structure put a second hole into the first one's distortion).", "Counting from the valence-band top, the study from r²SCAN's energies, in the same gap, has (0/−1) at 0.91 eV. That study's energy at a charge of 0 isn't plain r²SCAN's, whose self-interaction tends to spread a carrier. The trapped hole's energy is taken from its orbital, as calculated in the same structure without that carrier.", "At a charge of −1, it has 4 N at 1.89 Å, where Ge had 4 N at 1.87 Å. At a charge of 0, with one unpaired electron and 56% of the atoms' spin on one N, it has 4 N at 1.86 to 1.93 Å, where Ge had 4 N at 1.87 Å.", "With self-interaction taken out, the study in r²SCAN traps a hole 0.91 eV from the valence-band top, at a charge of 0. Methods can differ by half an eV or more on such a carrier, even on one structure.", "HSE06 often makes so wide a gap too narrow, by a few tenths of an eV or, in the widest, by over 2 eV, so levels may lie further from one edge or both than is given, and one just inside the true gap may be missed."]}, "run_times": {"this_property": ["Our DFT code, r²SCAN single point (16 atoms, 48 k-points): 11 s on 4 vCPUs (AMD EPYC).", "Our DFT code, HSE06 single point with band energies (16 atoms, 54 k-points, bands at 2 k-points): 1.7 min on 16 vCPUs (AMD EPYC).", "Our DFT code, r²SCAN single point with band energies (16 atoms, 108 k-points, bands at 4 k-points): 14 s on 4 vCPUs (AMD EPYC).", "Our DFT code, r²SCAN DFPT Γ-point phonons, permittivity and Born charges with their ground state (16 atoms, 72 k-points, further k-points of its own for the field's response): 74 s on 16 vCPUs (AMD EPYC).", "pydefect, finite-size charge corrections, 13 runs: 2 s each on 4 vCPUs (Intel Xeon), summing to 26 s.", "Its runs, timed or not, include those on the perfect crystal, and the semilocal search for the defect's structures."]}}